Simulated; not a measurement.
{"formula": "HgGaAlSe4", "space_group": "I-4", "property": "effective masses", "method": {"name": "r²SCAN+rVV10 without spin–orbit coupling or phonons, as the bare bands' conductivity masses, averaged over each edge's carriers at 300 K", "program": "The DFT code and BoltzTraP2 26.3.1", "known_error": "In our tests against HSE06 with spin–orbit coupling, r²SCAN's mean masses were 8% off for the electrons of 12 semiconductors and 13% off for the holes of nine, which were mostly too light."}, "notes": ["A carrier's mass is the harmonic mean over directions.", "The distance to the next band is the least at one k-point, among the states within 0.1 eV of the edge.", "Spin–orbit coupling on its heavy atoms can change the masses markedly.", "Spin–orbit coupling splits a degenerate valence top, and can make the holes' density-of-states mass lighter.", "The remaining notes are on the crystal's structure and ground state.", "The gap in r²SCAN+rVV10 is typically 20 to 30% too narrow, by our tests.", "With spin–orbit coupling a gap in r²SCAN+rVV10 is usually too narrow, so it needn't be nearer the real one than the gap without."], "values": {"electron_mass_mₑ": 0.19, "electron_masses_by_direction_mₑ": {"in the ab plane": 0.16, "along c": 0.27}, "electron_density_of_states_mass_mₑ": 0.18, "effective_density_of_conduction_states_at_300_K_per_cm3": 2e+18, "conduction_bottom_at": "Γ", "distance_to_the_next_conduction_band_eV": 1.24, "hole_mass_mₑ": 1.1, "hole_masses_by_direction_mₑ": {"in the ab plane": 1.1, "along c": 0.96}, "hole_density_of_states_mass_mₑ": 2.6, "effective_density_of_valence_states_at_300_K_per_cm3": 1e+20, "valence_top_at": "Γ", "distance_to_the_next_valence_band_eV": 0.0}, "structure": {"cell": {"a": 5.752, "c": 10.81}, "sites": [["Hg", "2a", 0, 0, 0], ["Ga", "2c", 0, 0.5, 0.25], ["Al", "2b", 0, 0, 0.5], ["Se", "8g", 0.2229, 0.2371, 0.6386]], "relaxed_in": "r²SCAN+rVV10", "starting_structure": "a calculated one from the Open Quantum Materials Database"}, "ground_state": {"method": "r²SCAN+rVV10", "program": "dft", "energy_above_hull_meV_per_atom": 3, "magnetic_order": "none"}, "notes_on_the_results": {"notes": ["Two bands meet at the valence top, to within 5 meV."]}, "run_times": {"this_property": ["r²SCAN+rVV10 single point with band energies (7 atoms, 4×4×4 k-mesh, bands at 48 k-points): 16 s on 4 vCPUs (Intel Xeon).", "r²SCAN+rVV10 single point with band energies, 5 runs (7 atoms, 4×4×4 k-mesh): from 8 s (bands at 266 k-points) to 19 s (bands at 320 k-points) on 16 vCPUs, summing to 54 s.", "BoltzTraP2, band interpolation and Boltzmann transport (7 atoms, 4 bands, 782 irreducible k-points): 23 s on 4 vCPUs (Intel Xeon).", "Together these used 17 vCPU-minutes."]}}